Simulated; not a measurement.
{"series": "A molecule breaks one of a surface atom's bonds (the proton's relay: none; the surface: Ge(110), with one H on each top Ge atom; the site: 1; the bond: to *Ge (a back bond); the atom's end groups: F; the atom's bonds to the solid: 3)", "what_changes": "the etchant", "about": "These values are gathered from the members' own records, and the series may have further members that aren't given here. A pair of members is compared in the methods that have both. The methods disagree on it if two put it in opposite orders, each by more than any stated margin, and it's otherwise too close to tell if one is within that margin. Signs are counted likewise. A percentage is null where the mean size is within the margin. Agreement between methods doesn't show that they're right.", "quantities": [{"quantity": "the barrier from the lowest earlier minimum on the surface to the saddle, in eV", "methods_and_checks": [{"for": ["F₂"], "about": "Plane-wave PAW DFT on slabs in VASP 6.6.1, with no zero-point terms. A learned potential proposed the structures, r²SCAN+rVV10 converged them, and any other method is a single point on those. Where 17 saddles from the same search were set against experiments, mostly for small molecules on silicon and metals, r²SCAN+rVV10's energy from the gas was off by 0.38 eV on average (70% of their mean size), and too low in 16. Against seven measured activation energies of eliminations from silanes, halodisilanes and germanes in the gas, r²SCAN+rVV10 with zero-point terms was off by 0.18 eV on average (8%), and missed our mark on the changes between like reactions (0.28 eV off, or about 100% of their mean size). On those molecules ωB97M-V (7%) and CCSD(T) (5%) met our marks. The highest step of one atom's removal didn't predict the measured activation energies of eight whole etches of Si and SiO₂, and missed our mark. Three of those, all by halogens or their atoms, had a stage for which no path to a stable product was found, and the other five were off by 0.8 eV on average (about 80%). These checks, and any counts of repeated searches, are from calculations in our DFT code, another code. The quickest 26 of 28 steps that were searched afresh in both codes had the same sort of outcome, though in one a search found only a part of the path. Their r²SCAN+rVV10 barriers and other energies differed by a mean 0.018 eV (under 2%), and by at most 0.05 eV but for two reaction energies (0.13 and 0.28 eV), whose searches probably found different products. The other 2 weren't compared. RPBE has no dispersion term, so can put a state that dispersion binds, as it does a large adsorbed molecule, far too high. The methods' agreement is therefore also counted without it."}, {"for": ["HCl", "HF", "H₂O"], "about": "Plane-wave PAW DFT on slabs in VASP 6.6.1, with no zero-point terms. A learned potential proposed the structures, r²SCAN+rVV10 converged them, and any other method is a single point on those. Where 17 saddles from the same search were set against experiments, mostly for small molecules on silicon and metals, r²SCAN+rVV10's energy from the gas was off by 0.38 eV on average (70% of their mean size), and too low in 16. Against seven measured activation energies of eliminations from silanes, halodisilanes and germanes in the gas, r²SCAN+rVV10 with zero-point terms was off by 0.18 eV on average (8%), and missed our mark on the changes between like reactions (0.28 eV off, or about 100% of their mean size). On those molecules ωB97M-V (7%) and CCSD(T) (5%) met our marks. The highest step of one atom's removal didn't predict the measured activation energies of eight whole etches of Si and SiO₂, and missed our mark. Three of those, all by halogens or their atoms, had a stage for which no path to a stable product was found, and the other five were off by 0.8 eV on average (about 80%). These checks, and any counts of repeated searches, are from calculations in our DFT code, another code. The quickest 26 of 28 steps that were searched afresh in both codes had the same sort of outcome, though in one a search found only a part of the path. Their r²SCAN+rVV10 barriers and other energies differed by a mean 0.018 eV (under 2%), and by at most 0.05 eV but for two reaction energies (0.13 and 0.28 eV), whose searches probably found different products. The other 2 weren't compared. RPBE has no dispersion term, so can put a state that dispersion binds, as it does a large adsorbed molecule, far too high. The methods' agreement is therefore also counted without it. A value “on a cluster” is a hybrid's on the slab, corrected to the named method on a cluster that is cut from it, and so isn't independent of that hybrid's."}], "members": [{"member": "F₂", "note": "No path was found. A search for the etchant's first reaction there has a record of its own. In the surface after the step F86 lies 2.0 Å under Ge49, where it may not get directly from the gas."}, {"member": "HCl", "r²SCAN+rVV10": 1.84, "HSE06-D3(BJ)": 1.89, "rev-vdW-DF2": 1.66, "RPBE": 1.95, "ωB97M-V on a cluster": 2.08}, {"member": "HF", "r²SCAN+rVV10": 1.77, "HSE06-D3(BJ)": 1.9, "rev-vdW-DF2": 1.63, "RPBE": 1.74, "ωB97M-V on a cluster": 1.95}, {"member": "H₂O", "r²SCAN+rVV10": 1.41, "HSE06-D3(BJ)": 1.56, "rev-vdW-DF2": 1.3, "RPBE": 1.47, "ωB97M-V on a cluster": 1.59}], "agreement": {"margin": 0.03, "all methods but RPBE and ωB97M-V on a cluster": {"on_each_member's_sign": {"agree": 3, "disagree": 0}, "on_each_pair's_order": {"agree": 2, "disagree": 0, "too_close_to_tell": 1}}, "all methods": {"on_each_member's_sign": {"agree": 3, "disagree": 0}, "on_each_pair's_order": {"agree": 2, "disagree": 0, "too_close_to_tell": 1}}, "HSE06-D3(BJ) against r²SCAN+rVV10": {"on_each_member's_sign": {"agree": 3, "disagree": 0}, "on_each_pair's_order": {"agree": 2, "disagree": 0, "too_close_to_tell": 1}, "mean_difference": 0.11, "mean_absolute_difference_as_percent_of_the_mean_size": 6.6, "mean_absolute_difference_in_changes_between_members_as_percent_of_their_mean_size": 23.3}, "rev-vdW-DF2 against r²SCAN+rVV10": {"on_each_member's_sign": {"agree": 3, "disagree": 0}, "on_each_pair's_order": {"agree": 2, "disagree": 0, "too_close_to_tell": 1}, "mean_difference": -0.143, "mean_absolute_difference_as_percent_of_the_mean_size": 8.6, "mean_absolute_difference_in_changes_between_members_as_percent_of_their_mean_size": 16.3}, "RPBE against r²SCAN+rVV10": {"on_each_member's_sign": {"agree": 3, "disagree": 0}, "on_each_pair's_order": {"agree": 3, "disagree": 0}, "mean_difference": 0.0467, "mean_absolute_difference_as_percent_of_the_mean_size": 4.0, "mean_absolute_difference_in_changes_between_members_as_percent_of_their_mean_size": 32.6}, "ωB97M-V on a cluster against r²SCAN+rVV10": {"on_each_member's_sign": {"agree": 3, "disagree": 0}, "on_each_pair's_order": {"agree": 3, "disagree": 0}, "mean_difference": 0.2, "mean_absolute_difference_as_percent_of_the_mean_size": 12.0, "mean_absolute_difference_in_changes_between_members_as_percent_of_their_mean_size": 14.0}}}, {"quantity": "the largest rise on the whole way from the reactants to the products, any desorption included, in eV", "methods_and_checks": [{"for": ["F₂"], "about": "Plane-wave PAW DFT on slabs in VASP 6.6.1, with no zero-point terms. A learned potential proposed the structures, r²SCAN+rVV10 converged them, and any other method is a single point on those. Where 17 saddles from the same search were set against experiments, mostly for small molecules on silicon and metals, r²SCAN+rVV10's energy from the gas was off by 0.38 eV on average (70% of their mean size), and too low in 16. Against seven measured activation energies of eliminations from silanes, halodisilanes and germanes in the gas, r²SCAN+rVV10 with zero-point terms was off by 0.18 eV on average (8%), and missed our mark on the changes between like reactions (0.28 eV off, or about 100% of their mean size). On those molecules ωB97M-V (7%) and CCSD(T) (5%) met our marks. The highest step of one atom's removal didn't predict the measured activation energies of eight whole etches of Si and SiO₂, and missed our mark. Three of those, all by halogens or their atoms, had a stage for which no path to a stable product was found, and the other five were off by 0.8 eV on average (about 80%). These checks, and any counts of repeated searches, are from calculations in our DFT code, another code. The quickest 26 of 28 steps that were searched afresh in both codes had the same sort of outcome, though in one a search found only a part of the path. Their r²SCAN+rVV10 barriers and other energies differed by a mean 0.018 eV (under 2%), and by at most 0.05 eV but for two reaction energies (0.13 and 0.28 eV), whose searches probably found different products. The other 2 weren't compared. RPBE has no dispersion term, so can put a state that dispersion binds, as it does a large adsorbed molecule, far too high. The methods' agreement is therefore also counted without it."}, {"for": ["HCl", "HF", "H₂O"], "about": "Plane-wave PAW DFT on slabs in VASP 6.6.1, with no zero-point terms. A learned potential proposed the structures, r²SCAN+rVV10 converged them, and any other method is a single point on those. Where 17 saddles from the same search were set against experiments, mostly for small molecules on silicon and metals, r²SCAN+rVV10's energy from the gas was off by 0.38 eV on average (70% of their mean size), and too low in 16. Against seven measured activation energies of eliminations from silanes, halodisilanes and germanes in the gas, r²SCAN+rVV10 with zero-point terms was off by 0.18 eV on average (8%), and missed our mark on the changes between like reactions (0.28 eV off, or about 100% of their mean size). On those molecules ωB97M-V (7%) and CCSD(T) (5%) met our marks. The highest step of one atom's removal didn't predict the measured activation energies of eight whole etches of Si and SiO₂, and missed our mark. Three of those, all by halogens or their atoms, had a stage for which no path to a stable product was found, and the other five were off by 0.8 eV on average (about 80%). These checks, and any counts of repeated searches, are from calculations in our DFT code, another code. The quickest 26 of 28 steps that were searched afresh in both codes had the same sort of outcome, though in one a search found only a part of the path. Their r²SCAN+rVV10 barriers and other energies differed by a mean 0.018 eV (under 2%), and by at most 0.05 eV but for two reaction energies (0.13 and 0.28 eV), whose searches probably found different products. The other 2 weren't compared. RPBE has no dispersion term, so can put a state that dispersion binds, as it does a large adsorbed molecule, far too high. The methods' agreement is therefore also counted without it. A value “on a cluster” is a hybrid's on the slab, corrected to the named method on a cluster that is cut from it, and so isn't independent of that hybrid's."}], "members": [{"member": "F₂", "note": "No path was found. A search for the etchant's first reaction there has a record of its own. In the surface after the step F86 lies 2.0 Å under Ge49, where it may not get directly from the gas."}, {"member": "HCl", "r²SCAN+rVV10": 1.84, "HSE06-D3(BJ)": 1.89, "rev-vdW-DF2": 1.66, "RPBE": 1.95, "ωB97M-V on a cluster": 2.08}, {"member": "HF", "r²SCAN+rVV10": 1.77, "HSE06-D3(BJ)": 1.9, "rev-vdW-DF2": 1.63, "RPBE": 1.74, "ωB97M-V on a cluster": 1.95}, {"member": "H₂O", "r²SCAN+rVV10": 1.41, "HSE06-D3(BJ)": 1.56, "rev-vdW-DF2": 1.3, "RPBE": 1.47, "ωB97M-V on a cluster": 1.59}], "agreement": {"margin": 0.03, "all methods but RPBE and ωB97M-V on a cluster": {"on_each_member's_sign": {"agree": 3, "disagree": 0}, "on_each_pair's_order": {"agree": 2, "disagree": 0, "too_close_to_tell": 1}}, "all methods": {"on_each_member's_sign": {"agree": 3, "disagree": 0}, "on_each_pair's_order": {"agree": 2, "disagree": 0, "too_close_to_tell": 1}}, "HSE06-D3(BJ) against r²SCAN+rVV10": {"on_each_member's_sign": {"agree": 3, "disagree": 0}, "on_each_pair's_order": {"agree": 2, "disagree": 0, "too_close_to_tell": 1}, "mean_difference": 0.11, "mean_absolute_difference_as_percent_of_the_mean_size": 6.6, "mean_absolute_difference_in_changes_between_members_as_percent_of_their_mean_size": 23.3}, "rev-vdW-DF2 against r²SCAN+rVV10": {"on_each_member's_sign": {"agree": 3, "disagree": 0}, "on_each_pair's_order": {"agree": 2, "disagree": 0, "too_close_to_tell": 1}, "mean_difference": -0.143, "mean_absolute_difference_as_percent_of_the_mean_size": 8.6, "mean_absolute_difference_in_changes_between_members_as_percent_of_their_mean_size": 16.3}, "RPBE against r²SCAN+rVV10": {"on_each_member's_sign": {"agree": 3, "disagree": 0}, "on_each_pair's_order": {"agree": 3, "disagree": 0}, "mean_difference": 0.0467, "mean_absolute_difference_as_percent_of_the_mean_size": 4.0, "mean_absolute_difference_in_changes_between_members_as_percent_of_their_mean_size": 32.6}, "ωB97M-V on a cluster against r²SCAN+rVV10": {"on_each_member's_sign": {"agree": 3, "disagree": 0}, "on_each_pair's_order": {"agree": 3, "disagree": 0}, "mean_difference": 0.2, "mean_absolute_difference_as_percent_of_the_mean_size": 12.0, "mean_absolute_difference_in_changes_between_members_as_percent_of_their_mean_size": 14.0}}}, {"quantity": "the saddle's energy from the gas, in eV", "methods_and_checks": [{"for": ["F₂"], "about": "Plane-wave PAW DFT on slabs in VASP 6.6.1, with no zero-point terms. A learned potential proposed the structures, r²SCAN+rVV10 converged them, and any other method is a single point on those. Where 17 saddles from the same search were set against experiments, mostly for small molecules on silicon and metals, r²SCAN+rVV10's energy from the gas was off by 0.38 eV on average (70% of their mean size), and too low in 16. Against seven measured activation energies of eliminations from silanes, halodisilanes and germanes in the gas, r²SCAN+rVV10 with zero-point terms was off by 0.18 eV on average (8%), and missed our mark on the changes between like reactions (0.28 eV off, or about 100% of their mean size). On those molecules ωB97M-V (7%) and CCSD(T) (5%) met our marks. The highest step of one atom's removal didn't predict the measured activation energies of eight whole etches of Si and SiO₂, and missed our mark. Three of those, all by halogens or their atoms, had a stage for which no path to a stable product was found, and the other five were off by 0.8 eV on average (about 80%). These checks, and any counts of repeated searches, are from calculations in our DFT code, another code. The quickest 26 of 28 steps that were searched afresh in both codes had the same sort of outcome, though in one a search found only a part of the path. Their r²SCAN+rVV10 barriers and other energies differed by a mean 0.018 eV (under 2%), and by at most 0.05 eV but for two reaction energies (0.13 and 0.28 eV), whose searches probably found different products. The other 2 weren't compared. RPBE has no dispersion term, so can put a state that dispersion binds, as it does a large adsorbed molecule, far too high. The methods' agreement is therefore also counted without it."}, {"for": ["HCl", "HF", "H₂O"], "about": "Plane-wave PAW DFT on slabs in VASP 6.6.1, with no zero-point terms. A learned potential proposed the structures, r²SCAN+rVV10 converged them, and any other method is a single point on those. Where 17 saddles from the same search were set against experiments, mostly for small molecules on silicon and metals, r²SCAN+rVV10's energy from the gas was off by 0.38 eV on average (70% of their mean size), and too low in 16. Against seven measured activation energies of eliminations from silanes, halodisilanes and germanes in the gas, r²SCAN+rVV10 with zero-point terms was off by 0.18 eV on average (8%), and missed our mark on the changes between like reactions (0.28 eV off, or about 100% of their mean size). On those molecules ωB97M-V (7%) and CCSD(T) (5%) met our marks. The highest step of one atom's removal didn't predict the measured activation energies of eight whole etches of Si and SiO₂, and missed our mark. Three of those, all by halogens or their atoms, had a stage for which no path to a stable product was found, and the other five were off by 0.8 eV on average (about 80%). These checks, and any counts of repeated searches, are from calculations in our DFT code, another code. The quickest 26 of 28 steps that were searched afresh in both codes had the same sort of outcome, though in one a search found only a part of the path. Their r²SCAN+rVV10 barriers and other energies differed by a mean 0.018 eV (under 2%), and by at most 0.05 eV but for two reaction energies (0.13 and 0.28 eV), whose searches probably found different products. The other 2 weren't compared. RPBE has no dispersion term, so can put a state that dispersion binds, as it does a large adsorbed molecule, far too high. The methods' agreement is therefore also counted without it. A value “on a cluster” is a hybrid's on the slab, corrected to the named method on a cluster that is cut from it, and so isn't independent of that hybrid's."}], "members": [{"member": "F₂", "note": "No path was found. A search for the etchant's first reaction there has a record of its own. In the surface after the step F86 lies 2.0 Å under Ge49, where it may not get directly from the gas."}, {"member": "HCl", "r²SCAN+rVV10": 1.52, "HSE06-D3(BJ)": 1.55, "rev-vdW-DF2": 1.35, "RPBE": 1.89, "ωB97M-V on a cluster": 1.77}, {"member": "HF", "r²SCAN+rVV10": 1.33, "HSE06-D3(BJ)": 1.5, "rev-vdW-DF2": 1.24, "RPBE": 1.56, "ωB97M-V on a cluster": 1.57}, {"member": "H₂O", "r²SCAN+rVV10": 1.1, "HSE06-D3(BJ)": 1.27, "rev-vdW-DF2": 1.02, "RPBE": 1.43, "ωB97M-V on a cluster": 1.32}], "agreement": {"margin": 0.03, "all methods but RPBE and ωB97M-V on a cluster": {"on_each_member's_sign": {"agree": 3, "disagree": 0}, "on_each_pair's_order": {"agree": 3, "disagree": 0}}, "all methods": {"on_each_member's_sign": {"agree": 3, "disagree": 0}, "on_each_pair's_order": {"agree": 3, "disagree": 0}}, "HSE06-D3(BJ) against r²SCAN+rVV10": {"on_each_member's_sign": {"agree": 3, "disagree": 0}, "on_each_pair's_order": {"agree": 3, "disagree": 0}, "mean_difference": 0.123, "mean_absolute_difference_as_percent_of_the_mean_size": 9.4, "mean_absolute_difference_in_changes_between_members_as_percent_of_their_mean_size": 33.3}, "rev-vdW-DF2 against r²SCAN+rVV10": {"on_each_member's_sign": {"agree": 3, "disagree": 0}, "on_each_pair's_order": {"agree": 3, "disagree": 0}, "mean_difference": -0.113, "mean_absolute_difference_as_percent_of_the_mean_size": 8.6, "mean_absolute_difference_in_changes_between_members_as_percent_of_their_mean_size": 21.4}, "RPBE against r²SCAN+rVV10": {"on_each_member's_sign": {"agree": 3, "disagree": 0}, "on_each_pair's_order": {"agree": 3, "disagree": 0}, "mean_difference": 0.31, "mean_absolute_difference_as_percent_of_the_mean_size": 23.5, "mean_absolute_difference_in_changes_between_members_as_percent_of_their_mean_size": 33.3}, "ωB97M-V on a cluster against r²SCAN+rVV10": {"on_each_member's_sign": {"agree": 3, "disagree": 0}, "on_each_pair's_order": {"agree": 3, "disagree": 0}, "mean_difference": 0.237, "mean_absolute_difference_as_percent_of_the_mean_size": 18.0, "mean_absolute_difference_in_changes_between_members_as_percent_of_their_mean_size": 7.1}}}, {"quantity": "the reaction energy, in eV", "methods_and_checks": [{"for": ["F₂"], "about": "Plane-wave PAW DFT on slabs in VASP 6.6.1, with no zero-point terms. A learned potential proposed the structures, r²SCAN+rVV10 converged them, and any other method is a single point on those. Where 17 saddles from the same search were set against experiments, mostly for small molecules on silicon and metals, r²SCAN+rVV10's energy from the gas was off by 0.38 eV on average (70% of their mean size), and too low in 16. Against seven measured activation energies of eliminations from silanes, halodisilanes and germanes in the gas, r²SCAN+rVV10 with zero-point terms was off by 0.18 eV on average (8%), and missed our mark on the changes between like reactions (0.28 eV off, or about 100% of their mean size). On those molecules ωB97M-V (7%) and CCSD(T) (5%) met our marks. The highest step of one atom's removal didn't predict the measured activation energies of eight whole etches of Si and SiO₂, and missed our mark. Three of those, all by halogens or their atoms, had a stage for which no path to a stable product was found, and the other five were off by 0.8 eV on average (about 80%). These checks, and any counts of repeated searches, are from calculations in our DFT code, another code. The quickest 26 of 28 steps that were searched afresh in both codes had the same sort of outcome, though in one a search found only a part of the path. Their r²SCAN+rVV10 barriers and other energies differed by a mean 0.018 eV (under 2%), and by at most 0.05 eV but for two reaction energies (0.13 and 0.28 eV), whose searches probably found different products. The other 2 weren't compared. RPBE has no dispersion term, so can put a state that dispersion binds, as it does a large adsorbed molecule, far too high. The methods' agreement is therefore also counted without it."}, {"for": ["HCl", "HF", "H₂O"], "about": "Plane-wave PAW DFT on slabs in VASP 6.6.1, with no zero-point terms. A learned potential proposed the structures, r²SCAN+rVV10 converged them, and any other method is a single point on those. Where 17 saddles from the same search were set against experiments, mostly for small molecules on silicon and metals, r²SCAN+rVV10's energy from the gas was off by 0.38 eV on average (70% of their mean size), and too low in 16. Against seven measured activation energies of eliminations from silanes, halodisilanes and germanes in the gas, r²SCAN+rVV10 with zero-point terms was off by 0.18 eV on average (8%), and missed our mark on the changes between like reactions (0.28 eV off, or about 100% of their mean size). On those molecules ωB97M-V (7%) and CCSD(T) (5%) met our marks. The highest step of one atom's removal didn't predict the measured activation energies of eight whole etches of Si and SiO₂, and missed our mark. Three of those, all by halogens or their atoms, had a stage for which no path to a stable product was found, and the other five were off by 0.8 eV on average (about 80%). These checks, and any counts of repeated searches, are from calculations in our DFT code, another code. The quickest 26 of 28 steps that were searched afresh in both codes had the same sort of outcome, though in one a search found only a part of the path. Their r²SCAN+rVV10 barriers and other energies differed by a mean 0.018 eV (under 2%), and by at most 0.05 eV but for two reaction energies (0.13 and 0.28 eV), whose searches probably found different products. The other 2 weren't compared. RPBE has no dispersion term, so can put a state that dispersion binds, as it does a large adsorbed molecule, far too high. The methods' agreement is therefore also counted without it. A value “on a cluster” is a hybrid's on the slab, corrected to the named method on a cluster that is cut from it, and so isn't independent of that hybrid's."}], "members": [{"member": "F₂", "note": "Its own record lists a doubt. A search for the etchant's first reaction there has a record of its own. In the surface after the step F86 lies 2.0 Å under Ge49, where it may not get directly from the gas.", "r²SCAN+rVV10": -6.17, "HSE06-D3(BJ)": -5.93, "rev-vdW-DF2": -5.91, "RPBE": -5.56}, {"member": "HCl", "r²SCAN+rVV10": -0.24, "HSE06-D3(BJ)": -0.18, "rev-vdW-DF2": -0.22, "RPBE": 0.13, "ωB97M-V on a cluster": -0.23}, {"member": "HF", "r²SCAN+rVV10": -0.05, "HSE06-D3(BJ)": 0.13, "rev-vdW-DF2": -0.01, "RPBE": 0.15, "ωB97M-V on a cluster": -0.01}, {"member": "H₂O", "r²SCAN+rVV10": 0.27, "HSE06-D3(BJ)": 0.42, "rev-vdW-DF2": 0.3, "RPBE": 0.57, "ωB97M-V on a cluster": 0.31}], "agreement": {"margin": 0.03, "all methods but RPBE and ωB97M-V on a cluster": {"on_each_member's_sign": {"agree": 3, "disagree": 1}, "on_each_pair's_order": {"agree": 6, "disagree": 0}}, "all methods": {"on_each_member's_sign": {"agree": 2, "disagree": 2}, "on_each_pair's_order": {"agree": 5, "disagree": 0, "too_close_to_tell": 1}}, "HSE06-D3(BJ) against r²SCAN+rVV10": {"on_each_member's_sign": {"agree": 3, "disagree": 1}, "on_each_pair's_order": {"agree": 6, "disagree": 0}, "mean_difference": 0.158, "mean_absolute_difference_as_percent_of_the_mean_size": 9.4, "mean_absolute_difference_in_changes_between_members_as_percent_of_their_mean_size": 2.9}, "rev-vdW-DF2 against r²SCAN+rVV10": {"on_each_member's_sign": {"agree": 3, "disagree": 0, "too_close_to_tell": 1}, "on_each_pair's_order": {"agree": 6, "disagree": 0}, "mean_difference": 0.0875, "mean_absolute_difference_as_percent_of_the_mean_size": 5.2, "mean_absolute_difference_in_changes_between_members_as_percent_of_their_mean_size": 3.7}, "RPBE against r²SCAN+rVV10": {"on_each_member's_sign": {"agree": 2, "disagree": 2}, "on_each_pair's_order": {"agree": 5, "disagree": 0, "too_close_to_tell": 1}, "mean_difference": 0.37, "mean_absolute_difference_as_percent_of_the_mean_size": 22.0, "mean_absolute_difference_in_changes_between_members_as_percent_of_their_mean_size": 6.7}, "ωB97M-V on a cluster against r²SCAN+rVV10": {"on_each_member's_sign": {"agree": 2, "disagree": 0, "too_close_to_tell": 1}, "on_each_pair's_order": {"agree": 3, "disagree": 0}, "mean_difference": 0.03, "mean_absolute_difference_as_percent_of_the_mean_size": 16.1, "mean_absolute_difference_in_changes_between_members_as_percent_of_their_mean_size": 5.9}}}, {"quantity": "the adsorption energy, in eV", "methods_and_checks": ["Plane-wave PAW DFT on slabs in VASP 6.6.1, with no zero-point terms. A learned potential proposed the structures, r²SCAN+rVV10 converged them, and any other method is a single point on those. Where 17 saddles from the same search were set against experiments, mostly for small molecules on silicon and metals, r²SCAN+rVV10's energy from the gas was off by 0.38 eV on average (70% of their mean size), and too low in 16. Against seven measured activation energies of eliminations from silanes, halodisilanes and germanes in the gas, r²SCAN+rVV10 with zero-point terms was off by 0.18 eV on average (8%), and missed our mark on the changes between like reactions (0.28 eV off, or about 100% of their mean size). On those molecules ωB97M-V (7%) and CCSD(T) (5%) met our marks. The highest step of one atom's removal didn't predict the measured activation energies of eight whole etches of Si and SiO₂, and missed our mark. Three of those, all by halogens or their atoms, had a stage for which no path to a stable product was found, and the other five were off by 0.8 eV on average (about 80%). These checks, and any counts of repeated searches, are from calculations in our DFT code, another code. The quickest 26 of 28 steps that were searched afresh in both codes had the same sort of outcome, though in one a search found only a part of the path. Their r²SCAN+rVV10 barriers and other energies differed by a mean 0.018 eV (under 2%), and by at most 0.05 eV but for two reaction energies (0.13 and 0.28 eV), whose searches probably found different products. The other 2 weren't compared. RPBE has no dispersion term, so can put a state that dispersion binds, as it does a large adsorbed molecule, far too high. The methods' agreement is therefore also counted without it. A value “on a cluster” is a hybrid's on the slab, corrected to the named method on a cluster that is cut from it, and so isn't independent of that hybrid's."], "members": [{"member": "HCl", "r²SCAN+rVV10": -0.32, "HSE06-D3(BJ)": -0.34, "rev-vdW-DF2": -0.31, "RPBE": -0.06, "ωB97M-V on a cluster": -0.31}, {"member": "HF", "r²SCAN+rVV10": -0.43, "HSE06-D3(BJ)": -0.4, "rev-vdW-DF2": -0.39, "RPBE": -0.18, "ωB97M-V on a cluster": -0.38}, {"member": "H₂O", "r²SCAN+rVV10": -0.32, "HSE06-D3(BJ)": -0.28, "rev-vdW-DF2": -0.28, "RPBE": -0.04, "ωB97M-V on a cluster": -0.27}], "agreement": {"margin": 0.03, "all methods but RPBE and ωB97M-V on a cluster": {"on_each_member's_sign": {"agree": 3, "disagree": 0}, "on_each_pair's_order": {"agree": 2, "disagree": 0, "too_close_to_tell": 1}}, "all methods": {"on_each_member's_sign": {"agree": 3, "disagree": 0}, "on_each_pair's_order": {"agree": 2, "disagree": 0, "too_close_to_tell": 1}}, "HSE06-D3(BJ) against r²SCAN+rVV10": {"on_each_member's_sign": {"agree": 3, "disagree": 0}, "on_each_pair's_order": {"agree": 2, "disagree": 0, "too_close_to_tell": 1}, "mean_difference": 0.0167, "mean_absolute_difference_as_percent_of_the_mean_size": 8.4, "mean_absolute_difference_in_changes_between_members_as_percent_of_their_mean_size": 54.5}, "rev-vdW-DF2 against r²SCAN+rVV10": {"on_each_member's_sign": {"agree": 3, "disagree": 0}, "on_each_pair's_order": {"agree": 2, "disagree": 0, "too_close_to_tell": 1}, "mean_difference": 0.03, "mean_absolute_difference_as_percent_of_the_mean_size": 8.4, "mean_absolute_difference_in_changes_between_members_as_percent_of_their_mean_size": 27.3}, "RPBE against r²SCAN+rVV10": {"on_each_member's_sign": {"agree": 3, "disagree": 0}, "on_each_pair's_order": {"agree": 2, "disagree": 0, "too_close_to_tell": 1}, "mean_difference": 0.263, "mean_absolute_difference_as_percent_of_the_mean_size": 73.8, "mean_absolute_difference_in_changes_between_members_as_percent_of_their_mean_size": 27.3}, "ωB97M-V on a cluster against r²SCAN+rVV10": {"on_each_member's_sign": {"agree": 3, "disagree": 0}, "on_each_pair's_order": {"agree": 2, "disagree": 0, "too_close_to_tell": 1}, "mean_difference": 0.0367, "mean_absolute_difference_as_percent_of_the_mean_size": 10.3, "mean_absolute_difference_in_changes_between_members_as_percent_of_their_mean_size": 36.4}}}]}